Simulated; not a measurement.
{"formula": "Na3RuH7", "space_group": "P4_2/mnm", "property": "electronic permittivity and Born charges", "method": {"name": "HSE06 perturbation theory, with the ions held, on the structure from r²SCAN", "program": "dft", "known_error": "In our tests of HSE06 on 19 crystals without moments, the electronic permittivity was typically 2% from the measured one, and at worst 35% too low."}, "notes": ["The indices and the reflectance, at normal incidence, hold well below the gap and above the vibrations, and the polarisability is by Clausius and Mossotti's relation. A single permittivity is a mean over directions, and the single index and the reflectance follow from the mean electronic permittivity. The principal indices are listed lowest first, and the birefringence is their spread.", "Tensors have x along a and y in the plane of a and b, and a Born tensor is that of the atom at its site's listed position, with a row for each direction of the field. An element's sites are numbered in the structure's order.", "The structure's stability wasn't tested in HSE06.", "The remaining notes are on the crystal's structure and ground state.", "The gap in r²SCAN is typically 20 to 30% too narrow, by our tests."], "caution": "Some of these results are doubtful; see the notes after them.", "structure": {"cell": {"a": 9.477, "c": 5.244}, "sites": [["Na", "4f", 0.1158, 0.1158, 0], ["Na", "8i", 0.2003, 0.4663, 0], ["Ru", "4g", 0.2018, 0.7982, 0], ["H", "4g", 0.3248, 0.6752, 0], ["H", "8i", 0.0688, 0.6747, 0], ["H", "8j", 0.2577, 0.2577, 0.207], ["H", "8j", 0.3955, 0.3955, 0.3027]], "relaxed_in": "r²SCAN", "starting_structure": "a measured one, of the deuterated compound, from the Crystallography Open Database"}, "values": {"electronic_permittivity": 3.14, "refractive_index": 1.77, "principal_refractive_indices": [1.765, 1.765, 1.789], "birefringence": 0.023, "reflectance_below_the_gap": 0.078, "electronic_polarisability_Å3_per_formula_unit": 11.7, "electronic_permittivity_tensor": [[3.12, 0, 0], [0, 3.12, 0], [0, 0, 3.2]], "born_charges_e": [{"site": "Na1", "mean": 1.05, "tensor": [[1.11, -0.07, 0], [-0.07, 1.11, 0], [0, 0, 0.92]]}, {"site": "Na2", "mean": 1.06, "tensor": [[0.83, -0.01, 0], [0, 1.2, 0], [0, 0, 1.15]]}, {"site": "Ru", "mean": -1.53, "tensor": [[-1.43, 0.24, 0], [0.24, -1.43, 0], [0, 0, -1.73]]}, {"site": "H1", "mean": -0.11, "tensor": [[-0.31, 0.43, 0], [0.43, -0.31, 0], [0, 0, 0.31]]}, {"site": "H2", "mean": -0.43, "tensor": [[-0.72, -0.64, 0], [-0.62, -0.58, 0], [0, 0, 0.01]]}, {"site": "H3", "mean": -0.15, "tensor": [[0.14, 0, -0.22], [0, 0.14, -0.22], [-0.26, -0.26, -0.73]]}, {"site": "H4", "mean": -0.18, "tensor": [[-0.19, -0.28, 0.33], [-0.28, -0.19, 0.33], [0.36, 0.36, -0.18]]}]}, "ground_state": {"method": "r²SCAN", "program": "dft", "energy_above_hull_meV_per_atom": 0, "magnetic_order": "none"}, "notes_on_the_results": {"notes": ["Those differ slightly, which adds to the error of any difference between the runs, and can by itself fail a check.", "The field's k-mesh was a little too coarse. So HSE06's response is corrected by two thirds of the change that r²SCAN shows from that mesh to a converged one, since HSE06's electronic permittivity changed by about that share in our tests. Uncorrected, the mean electronic permittivity is 3.12."]}, "run_times": {"this_property": ["HSE06 single point (44 atoms, 8 k-points): 13 s on 16 vCPUs (AMD EPYC).", "HSE06 DFPT permittivity and Born charges with their ground state (44 atoms, 8 k-points): 7.7 min on 16 vCPUs (AMD EPYC).", "r²SCAN DFPT permittivity and Born charges with their ground state (44 atoms, 8 k-points): 53 s on 16 vCPUs (AMD EPYC).", "r²SCAN DFPT permittivity and Born charges with their ground state (44 atoms, 45 k-points, further k-points of its own for the field's response): 23 s on 16 vCPUs (AMD EPYC).", "Together these used 2.4 vCPU-hours."]}}